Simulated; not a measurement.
{"title": "SiH₄(g) + Cl* → SiH₃* + HCl(g), at a surface Ge atom on Cl-covered Ge(111)", "sort": "exchange with a surface group", "process": "epitaxy on Ge from the vapour, or its doping, pretreatment or contamination", "equation": "SiH₄(g) + Cl* → SiH₃* + HCl(g)", "surface": "Cl-covered Ge(111): unreconstructed. Each dangling bond bears Cl. The site is a surface Ge atom. In the equation, * marks a group on the surface.", "molecules": ["silane"], "series": [{"series": "exchange with a surface group, as the reaction changes (crystal: Ge; face: (111); cover of the other sites: Cl; at a surface Ge atom)", "what_changes": "the reaction", "here": "SiH₄(g) + Cl* → SiH₃* + HCl(g)"}, {"series": "exchange with a surface group, as the crystal changes (reaction: SiH₄(g) + Cl* → SiH₃* + HCl(g); face: (111); cover of the other sites: Cl)", "what_changes": "the crystal", "here": "Ge, at a surface Ge atom"}, {"series": "exchange with a surface group, as the face changes (reaction: SiH₄(g) + Cl* → SiH₃* + HCl(g); crystal: Ge; cover of the other sites: Cl; at a surface Ge atom)", "what_changes": "the face", "here": "(111)"}], "method": {"slab": "The slab has 8 atomic layers, and was built at the bulk's r²SCAN+rVV10 lattice constants. Its lowest two layers are held, as is the underside's ending of H. The top's reconstruction and cover were chosen, and weren't tested against others. For this record DFT relaxed all but the 27 held atoms of the slab's 90 (Ge₇₂H₉Cl₉), in a periodic cell of 12.00 by 12.00 Å at 120° (1.25 nm²) that is 32.5 Å high.", "dft": "Plane-wave PAW DFT in our DFT code, with a cutoff of 510 eV (around which the plane waves fade out), a 2×2 mesh of k-points shifted from Γ by 0.5 and 0.5 of a step, Gaussian smearing of 0.02 eV and a dipole correction. Each gas is one molecule in a box, at the same cutoff. Structures were converged on r²SCAN+rVV10's own forces, to 0.03 eV/Å unless a doubt says otherwise, by our optimiser, in which a learned potential only chooses the next point. Each energy is then a single point with a search for lower electronic states, magnetic ones included. The values in HSE06-D3(BJ), rev-vdW-DF2 and RPBE are such single points on r²SCAN+rVV10's structures, and not those methods' own minima or saddles. RPBE has no dispersion term, so can put a state that dispersion binds, as it does a large adsorbed molecule, far too high.", "search": "Paths were searched with the potential PET-MAD (PET-MAD-S 1.6, learned from r²SCAN without spin), with D3(BJ) added. From 1 choice of reacting atoms it relaxed 144 poses with the bonds half made, tried to climb from 21 of them to saddles, and drove the bonds from 26 other starts, and found 6 paths, repeats included. 3 of the lowest paths were then tried in DFT. The record gives one that runs downhill from the gas if there is one, and otherwise the lowest, preferring those without side reactions. Each saddle has a negative curvature in DFT, and was followed down on both sides. A lower path, or another reaction altogether, may exist. Any barrier between the gas and the path's start wasn't searched for in DFT.", "clusters": "A value “on a cluster” is the slab's in HSE06-D3(BJ), plus the named method's less HSE06-D3(BJ)'s on H13ClGe4Si, which is cut from each structure around the reacting atoms, with H on its 9 cut bonds. A gas is its own cluster. Those runs are our DFT code's, all-electron and scalar-relativistic, with the functionals in x2c-TZVPPall with added diffuse functions, and with no counterpoise correction. CCSD(T) is on restricted Hartree–Fock orbitals, with a frozen core and frozen natural orbitals, in x2c-TZVPPall, and MP2 adds the step to x2c-QZVPPall with diffuse functions, without extrapolating. Whatever the cluster leaves out, such as most of a molecule's binding by dispersion, stays the hybrid's. As a test of the cut, the change from r²SCAN+rVV10 to HSE06-D3(BJ) in the barrier differs by 0.05 eV between cluster and slab, or 2% of that value.", "zero_point_terms": "They are harmonic, from the vibrations of 10 atoms at and around the reacting bonds, with all the others held. Each is for r²SCAN+rVV10's own states, and needn't suit a method whose value is between others.", "warnings": "The optimiser's points go through the program's interface for dynamics, which can warn of a trajectory's energy whenever the search jumps to an unrelated structure. A real change of electronic state at a given structure shows against its single point, and is then listed as a doubt."}, "known_errors": ["This sort of step hasn't been checked against measurements. Where 17 of our saddles' energies from the gas were set against experiments, mostly for small molecules on silicon and metals, r²SCAN+rVV10 was off by 0.38 eV on average (70% of their mean size), and too low in 16. On the same structures the error was 0.30 eV (55%) in rev-vdW-DF2, 0.28 eV (51%) in RPBE.", "In 94 random steps of this kind, a second search with two to four times the tries found a path more than 0.1 eV lower, or one with no barrier, in 6, where barriers averaged 1.0 eV. Six slower ones hadn't ended, and neither search can find a mechanism that wasn't among its routes.", "On our structures, mostly of non-metals, VASP's single points repeated 133 of r²SCAN+rVV10's barriers to 0.008 eV on average (1% of their mean size), and 159 reaction energies to 0.012 eV (1%). A finer k-mesh moved such values by under 0.01 eV on average (under 1%), and by 0.17 eV at most.", "Energies are electronic ones, extrapolated to no smearing, with no zero-point, thermal or entropy terms and no spin–orbit coupling. They hold for this slab and coverage, and the slab's size wasn't varied for this case."], "reacting_bonds": {"site_and_mechanism": "the two bonds swap partners", "bonds_to_form": ["Si91–Ge5", "H92–Cl89"], "bonds_to_break": ["Si91–H92", "Ge5–Cl89"]}, "outcome": "One saddle was found on the path.", "values": [{"quantity": "barrier", "definition": "The energy of the saddle less that of the adsorbed complex. The path itself starts 0.05 eV above the latter, and no barrier between those two was calculated.", "eV": {"r²SCAN+rVV10": 2.41, "CCSD(T) on a cluster": 2.65, "HSE06-D3(BJ)": 2.4, "rev-vdW-DF2": 2.27, "RPBE": 3.11, "ωB97M-V on a cluster": 2.63}, "agreement": "The slab's 3 methods with dispersion span 0.14 eV, or 6% of r²SCAN+rVV10's value.", "zero_point_term_to_add_eV": {"r²SCAN+rVV10": -0.03}}, {"quantity": "saddle's energy from the gas", "definition": "The energy of the saddle less that of the reactants apart. It's negative where the saddle lies below the gas's level.", "eV": {"r²SCAN+rVV10": 2.28, "CCSD(T) on a cluster": 2.48, "HSE06-D3(BJ)": 2.22, "rev-vdW-DF2": 2.14, "RPBE": 3.17, "ωB97M-V on a cluster": 2.47}, "agreement": "The slab's 3 methods with dispersion agree on the sign, and span 0.14 eV, or 6% of r²SCAN+rVV10's value. RPBE, without dispersion, has the same sign as r²SCAN+rVV10.", "zero_point_term_to_add_eV": {"r²SCAN+rVV10": -0.01}}, {"quantity": "reverse barrier", "definition": "The energy of the saddle less that of the path's end.", "eV": {"r²SCAN+rVV10": 2.31, "CCSD(T) on a cluster": 2.61, "HSE06-D3(BJ)": 2.4, "rev-vdW-DF2": 2.18, "RPBE": 2.86, "ωB97M-V on a cluster": 2.53}, "agreement": "The slab's 3 methods with dispersion span 0.22 eV, or 10% of r²SCAN+rVV10's value.", "zero_point_term_to_add_eV": {"r²SCAN+rVV10": -0.02}}, {"quantity": "largest rise", "definition": "Each method's own largest rise from one state to a later one, between the reactants and the products, among the states that it calculated. In r²SCAN+rVV10 it's from the adsorbed complex to the saddle.", "eV": {"r²SCAN+rVV10": 2.41, "CCSD(T) on a cluster": 2.65, "HSE06-D3(BJ)": 2.4, "rev-vdW-DF2": 2.27, "RPBE": 3.17, "ωB97M-V on a cluster": 2.63}, "agreement": "The slab's 3 methods with dispersion span 0.14 eV, or 6% of r²SCAN+rVV10's value.", "zero_point_term_to_add_eV": {"r²SCAN+rVV10": -0.03}}, {"quantity": "adsorption energy", "definition": "The energy of the adsorbed complex less that of the reactants apart. It's negative where the gas binds, before it reacts. Only places near the reacting sites were searched.", "eV": {"r²SCAN+rVV10": -0.13, "CCSD(T) on a cluster": -0.17, "HSE06-D3(BJ)": -0.18, "rev-vdW-DF2": -0.13, "RPBE": 0.07, "ωB97M-V on a cluster": -0.16}, "agreement": "The slab's 3 methods with dispersion agree on the sign, and span 0.05 eV, or 38% of r²SCAN+rVV10's value. RPBE, without dispersion, has the opposite sign to r²SCAN+rVV10.", "zero_point_term_to_add_eV": {"r²SCAN+rVV10": 0.02}}, {"quantity": "reaction energy", "definition": "The energy of the products apart less that of the reactants apart. It's negative where the step releases energy. The surface after was relaxed from this path's end, and may not be in its lowest form.", "eV": {"r²SCAN+rVV10": 0.16, "CCSD(T) on a cluster": 0.05, "HSE06-D3(BJ)": 0.01, "rev-vdW-DF2": 0.13, "RPBE": 0.29, "ωB97M-V on a cluster": 0.12}, "agreement": "The slab's 3 methods with dispersion agree on the sign, and span 0.15 eV, or 94% of r²SCAN+rVV10's value. RPBE, without dispersion, has the same sign as r²SCAN+rVV10.", "zero_point_term_to_add_eV": {"r²SCAN+rVV10": -0.01}}, {"quantity": "reaction energy before anything leaves", "definition": "The energy of the path's end less that of the reactants apart.", "eV": {"r²SCAN+rVV10": -0.03, "CCSD(T) on a cluster": -0.13, "HSE06-D3(BJ)": -0.18, "rev-vdW-DF2": -0.04, "RPBE": 0.32, "ωB97M-V on a cluster": -0.06}, "agreement": "The slab's 3 methods with dispersion agree on the sign, and span 0.15 eV.", "zero_point_term_to_add_eV": {"r²SCAN+rVV10": 0.02}}, {"quantity": "desorption energy of what leaves", "definition": "The energy of the products apart less that of the path's end. It includes the surface's relaxation afterwards, and no barrier to it was searched for.", "eV": {"r²SCAN+rVV10": 0.18, "CCSD(T) on a cluster": 0.18, "HSE06-D3(BJ)": 0.19, "rev-vdW-DF2": 0.17, "RPBE": -0.03, "ωB97M-V on a cluster": 0.18}, "agreement": "The slab's 3 methods with dispersion agree on the sign, and span 0.02 eV, or 11% of r²SCAN+rVV10's value.", "zero_point_term_to_add_eV": {"r²SCAN+rVV10": -0.02}}], "rate_constants": {"about": "log₁₀ of rates in s⁻¹ over one saddle at one site, by harmonic transition-state theory. Each takes its method's energies, and r²SCAN+rVV10's quantum vibrations of the atoms that the zero-point terms cover, with those under 50 cm⁻¹ raised to that. The spread is that of the methods with dispersion. It isn't the whole error, since tunnelling, other paths, anharmonic motion and the other atoms' entropy are left out. None is given where a barrier is too low for the theory, or from a molecule that the method binds by under 3kT. They haven't been checked against measurements, and aren't rates of growth or etching.", "tables": [{"of": "From the gas over the saddle. It's for a free site and an ideal gas at 1 Torr, and holds while adsorbed molecules mostly desorb again. None is given where they would mostly fill the site.", "rates": [{"celsius": 300, "log10_per_second": {"r²SCAN+rVV10": -17.7, "CCSD(T) on a cluster": -19.5, "HSE06-D3(BJ)": -17.2, "rev-vdW-DF2": -16.5, "RPBE": -25.6, "ωB97M-V on a cluster": -19.3}, "spread_in_decades": 3.0}, {"celsius": 400, "log10_per_second": {"r²SCAN+rVV10": -14.6, "CCSD(T) on a cluster": -16.1, "HSE06-D3(BJ)": -14.2, "rev-vdW-DF2": -13.6, "RPBE": -21.3, "ωB97M-V on a cluster": -16.0}, "spread_in_decades": 2.5}, {"celsius": 500, "log10_per_second": {"r²SCAN+rVV10": -12.4, "CCSD(T) on a cluster": -13.7, "HSE06-D3(BJ)": -12.0, "rev-vdW-DF2": -11.4, "RPBE": -18.2, "ωB97M-V on a cluster": -13.6}, "spread_in_decades": 2.3}]}, {"of": "From the adsorbed complex over the saddle. The molecule can desorb instead, so this doesn't rank gases by how readily they react.", "rates": [{"celsius": 300, "log10_per_second": {"r²SCAN+rVV10": null, "CCSD(T) on a cluster": null, "HSE06-D3(BJ)": -10.3, "rev-vdW-DF2": null, "RPBE": null, "ωB97M-V on a cluster": null}}]}, {"of": "Backwards from the path's end over the saddle. The molecule can desorb instead, so this doesn't rank gases by how readily they react.", "rates": [{"celsius": 300, "log10_per_second": {"r²SCAN+rVV10": -9.2, "CCSD(T) on a cluster": -11.9, "HSE06-D3(BJ)": -10.1, "rev-vdW-DF2": null, "RPBE": null, "ωB97M-V on a cluster": -11.2}}]}]}, "states": {"about": "All of these are r²SCAN+rVV10's, unless a key names another method. An atom's number is its place in the cell, and a bonded neighbour is any atom within about 1.3 times the sum of the covalent radii, which at a saddle can be a mere contact. Energies count from the surface before the step, with any arriving gas far away. An imaginary wavenumber is from DFT's curvature along a direction that the optimiser's model gave, so its size is a lower limit. Stiff vibrations are the harmonic ones above 1300 cm⁻¹, of the atoms around the reacting bonds alone. Bader's charges are left out where their basins were doubtful, and on a slab with covalent bonds between like atoms, where their signs can mislead. Löwdin's are on another scale, and are too positive by the electrons that their orbitals miss, as their mean shows. A slab's gap and edges are those of the whole thin slab at its k-points, surface states and underside included, so they aren't the material's own. Those points omit Γ, so they can overstate even the slab's gap, and serve only to compare states. Where a molecule has no bound empty level, its LUMO is a state of its box. The dipole is the whole cell's, and is positive where its positive end is on top.", "in_order": [{"state": "the surface before the step", "is": "a minimum", "lengths_Å": {"Ge5–Cl89": 2.15}, "bonded_neighbours_Å": {"Ge5": "Cl89 2.15, Ge18 2.44, Ge14 2.44, Ge17 2.44", "Cl89": "Ge5 2.15"}, "loewdin_charges_e": {"Ge5": 0.34, "Cl89": -0.19, "mean of all atoms": 0.03}, "gap_eV": {"r²SCAN+rVV10": 1.17, "HSE06-D3(BJ)": 1.54}, "band_edges_from_the_vacuum_eV": {"r²SCAN+rVV10": {"highest_filled": -6.24, "lowest_empty": -5.07}, "HSE06-D3(BJ)": {"highest_filled": -6.49, "lowest_empty": -4.95}}, "dipole_e_Å": -1.17}, {"state": "the arriving gas", "is": "a molecule of SiH₄", "lengths_Å": {"Si91–H92": 1.48}, "stiff_vibrations_per_cm": [2237, 2242, 2243, 2244], "bonded_neighbours_Å": {"Si91": "H94 1.48, H93 1.48, H92 1.48, H95 1.48", "H92": "Si91 1.48"}, "loewdin_charges_e": {"Si91": 0.56, "H92": -0.08, "mean of all atoms": 0.05}, "homo_lumo_gap_eV": {"r²SCAN+rVV10": 8.81, "HSE06-D3(BJ)": 9.0}}, {"state": "the adsorbed complex", "is": "a minimum off the path, the lowest that was found with the gas whole, which may lie at another site", "energy_eV": -0.13, "lengths_Å": {"Si91–H92": 1.48, "Si91–Cl85": 3.92, "Si91–Cl88": 3.95}, "stiff_vibrations_per_cm": [2233, 2237, 2238, 2239], "bonded_neighbours_Å": {"Cl85": "Ge6 2.16", "Cl88": "Ge9 2.16", "Si91": "H95 1.48, H93 1.48, H92 1.48, H94 1.48", "H92": "Si91 1.48"}, "loewdin_charges_e": {"Cl85": -0.19, "Cl88": -0.19, "Si91": 0.54, "H92": -0.08, "mean of all atoms": 0.03}, "gap_eV": {"r²SCAN+rVV10": 1.17, "HSE06-D3(BJ)": 1.54}, "dipole_e_Å": -1.17}, {"state": "the path's start", "is": "a minimum", "energy_eV": -0.08, "lengths_Å": {"Si91–Ge5": 6.26, "H92–Cl89": 3.12, "Si91–H92": 1.48, "Ge5–Cl89": 2.15}}, {"state": "the saddle", "is": "a saddle", "energy_eV": 2.28, "lengths_Å": {"Si91–Ge5": 2.86, "H92–Cl89": 1.85, "Si91–H92": 1.67, "Ge5–Cl89": 3.24}, "angles_deg": {"H92–Si91–Ge5": 34, "Cl89–Ge5–Si91": 59, "Si91–H92–Cl89": 118, "Ge5–Cl89–H92": 25}, "imaginary_wavenumber_per_cm": 471, "stiff_vibrations_per_cm": [1590, 2272, 2309, 2345], "bonded_neighbours_Å": {"Ge5": "H92 1.75, Ge14 2.43, Ge18 2.45, Ge17 2.45, Si91 2.86", "Cl89": "none", "Si91": "H94 1.46, H95 1.47, H93 1.47, H92 1.67, Ge5 2.86", "H92": "Si91 1.67, Ge5 1.75"}, "loewdin_charges_e": {"Ge5": 0.17, "Cl89": -0.41, "Si91": 0.67, "H92": 0.04, "mean of all atoms": 0.03}, "gap_eV": {"r²SCAN+rVV10": 1.16, "HSE06-D3(BJ)": 1.53}, "dipole_e_Å": -0.92}, {"state": "the path's end", "is": "a minimum", "energy_eV": -0.03, "lengths_Å": {"Si91–Ge5": 2.41, "H92–Cl89": 1.28, "Si91–H92": 4.86, "Ge5–Cl89": 6.63}, "stiff_vibrations_per_cm": [2251, 2280, 2281, 2911], "bonded_neighbours_Å": {"Ge5": "Si91 2.41, Ge18 2.45, Ge14 2.45, Ge17 2.45", "Cl89": "H92 1.28", "Si91": "H95 1.48, H93 1.48, H94 1.48, Ge5 2.41", "H92": "Cl89 1.28"}, "loewdin_charges_e": {"Ge5": 0.01, "Cl89": -0.2, "Si91": 0.48, "H92": 0.26, "mean of all atoms": 0.03}, "gap_eV": {"r²SCAN+rVV10": 1.2, "HSE06-D3(BJ)": 1.56}, "dipole_e_Å": -1.17}, {"state": "the surface after the step", "is": "a minimum", "lengths_Å": {"Si91–Ge5": 2.41}, "stiff_vibrations_per_cm": [2250, 2278, 2279], "bonded_neighbours_Å": {"Ge5": "Si91 2.41, Ge14 2.45, Ge18 2.45, Ge17 2.45", "Si91": "H95 1.48, H93 1.48, H94 1.48, Ge5 2.41"}, "loewdin_charges_e": {"Ge5": 0.01, "Si91": 0.48, "mean of all atoms": 0.03}, "gap_eV": {"r²SCAN+rVV10": 1.2, "HSE06-D3(BJ)": 1.56}, "band_edges_from_the_vacuum_eV": {"r²SCAN+rVV10": {"highest_filled": -5.95, "lowest_empty": -4.75}, "HSE06-D3(BJ)": {"highest_filled": -6.19, "lowest_empty": -4.62}}, "dipole_e_Å": -0.96}, {"state": "the leaving gas", "is": "a molecule of HCl", "lengths_Å": {"H92–Cl89": 1.28}, "stiff_vibrations_per_cm": [2974], "bonded_neighbours_Å": {"Cl89": "H92 1.28", "H92": "Cl89 1.28"}, "loewdin_charges_e": {"Cl89": -0.19, "H92": 0.28, "mean of all atoms": 0.05}, "homo_lumo_gap_eV": {"r²SCAN+rVV10": 7.77, "HSE06-D3(BJ)": 8.29}}]}, "structures": {"about": "Positions in Å of the reacting groups and the atoms that hold them, with the vacuum along +z. The slab is periodic in its plane, so two bonded atoms may be printed a cell apart. The minima and saddles are r²SCAN+rVV10's.", "the path's start": "Ge5 2.01 5.77 18.10; Ge14 2.01 3.46 17.33; Ge17 0.01 6.92 17.33; Ge18 4.01 6.92 17.33; Cl89 2.02 5.76 20.26; Si91 2.04 3.47 23.92; H92 2.04 3.53 22.44; H93 3.25 4.15 24.44; H94 2.05 2.05 24.35; H95 0.83 4.14 24.45", "the saddle": "Ge5 2.01 5.67 18.07; Ge14 2.01 3.36 17.33; Ge17 0.01 6.91 17.39; Ge18 4.01 6.91 17.39; Cl89 2.01 8.17 20.13; Si91 2.02 5.24 20.89; H92 2.01 6.37 19.66; H93 3.27 5.69 21.50; H94 2.01 3.81 20.58; H95 0.77 5.70 21.52", "the path's end": "Ge5 2.01 5.77 18.31; Ge14 2.02 3.52 17.35; Ge17 0.06 6.89 17.35; Ge18 3.96 6.90 17.35; Cl89 2.09 10.26 23.18; Si91 2.01 5.78 20.71; H92 2.00 10.49 21.92; H93 2.46 7.12 21.14; H94 2.94 4.72 21.14; H95 0.62 5.50 21.14"}, "run_times": ["relaxations with the learned potential PET-MAD and D3(BJ) (90 atoms): 25 s on 8 vCPUs (AMD EPYC).", "search for the step's paths with the learned potential PET-MAD and D3(BJ) (95 atoms): 5,493 s on 16 vCPUs (AMD EPYC).", "r²SCAN+rVV10 relaxation in our DFT code, with the learned potential PET-MAD choosing the steps, 3 runs (90 to 95 atoms): 63 to 132 s each on 16 vCPUs (AMD EPYC, Intel Xeon).", "r²SCAN+rVV10 single point in our DFT code, with a search for lower electronic states, 6 runs (90 to 95 atoms): 148 to 631 s each on 16 vCPUs (AMD EPYC, Intel Xeon).", "r²SCAN+rVV10 relaxation of a molecule in our DFT code, with the learned potential PET-MAD choosing the steps, 2 runs (2 to 5 atoms): 19 s each on 8 vCPUs (AMD EPYC, Intel Xeon).", "r²SCAN+rVV10 single point of a molecule in our DFT code, with a search for lower electronic states, 2 runs (2 to 5 atoms): 20 to 27 s each on 8 vCPUs (AMD EPYC, Intel Xeon).", "r²SCAN+rVV10 search for saddles and their ends in our DFT code, with the learned potential PET-MAD choosing the steps (95 atoms): 5,408 s on 16 vCPUs (AMD EPYC 9755).", "rev-vdW-DF2 single point of a molecule in our DFT code, with a search for lower electronic states, 2 runs (2 to 5 atoms): 10 to 18 s each on 8 vCPUs (AMD EPYC, Intel Xeon).", "RPBE single point of a molecule in our DFT code, with a search for lower electronic states, 2 runs (2 to 5 atoms): 6 to 15 s each on 8 vCPUs (AMD EPYC, Intel Xeon).", "HSE06-D3(BJ) single point of a molecule in our DFT code, with a search for lower electronic states, 2 runs (2 to 5 atoms): 15 to 28 s each on 8 vCPUs (AMD EPYC, Intel Xeon).", "rev-vdW-DF2 single point in our DFT code, with a search for lower electronic states (90 atoms): 441 s on 16 vCPUs (AMD EPYC 9755).", "RPBE single point in our DFT code, with a search for lower electronic states (90 atoms): 308 s on 16 vCPUs (Intel Xeon).", "HSE06-D3(BJ) single point in our DFT code, with a search for lower electronic states (90 atoms): 1,085 s on 16 vCPUs (Intel Xeon).", "rev-vdW-DF2 single points on 4 structures in our DFT code, with a search for lower electronic states (95 atoms): 2,075 s on 16 vCPUs (Intel Xeon).", "RPBE single points on 4 structures in our DFT code, with a search for lower electronic states (95 atoms): 1,300 s on 16 vCPUs (Intel Xeon).", "HSE06-D3(BJ) single points on 4 structures in our DFT code, with a search for lower electronic states (95 atoms): 11,795 s on 16 vCPUs (Intel Xeon).", "r²SCAN+rVV10 force constants by finite differences in our DFT code, 5 runs (90 to 95 atoms): 969 to 8,391 s each on 16 vCPUs (AMD EPYC, Intel Xeon).", "r²SCAN+rVV10 force constants by finite differences in our DFT code, 2 runs (2 to 5 atoms): 45 to 48 s each on 8 vCPUs (AMD EPYC, Intel Xeon).", "single points of a molecule or a capped cluster in HSE06-D3(BJ), ωB97M-V, r²SCAN+rVV10, in a triple-zeta basis, in our DFT code, 7 runs (2 to 19 atoms): 3 to 32 s each on 8 vCPUs (AMD EPYC, Intel Xeon).", "CCSD(T) of a molecule or a capped cluster in a triple-zeta basis, with MP2 in a quadruple-zeta one, in our DFT code, 5 runs (14 to 19 atoms): 51 to 362 s each on 16 vCPUs (AMD EPYC, Intel Xeon).", "CCSD(T) of a molecule or a capped cluster in a triple-zeta basis, with MP2 in a quadruple-zeta one, in our DFT code, 2 runs (2 to 5 atoms): 4 s each on 8 vCPUs (AMD EPYC, Intel Xeon)."]}